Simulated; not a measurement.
{"formula": "GdInO3", "space_group": "P6_3cm", "property": "spontaneous polarisation and its reversal", "method": {"name": "r²SCAN, by the Berry phase along a path from a relaxed non-polar structure, at 0 K", "program": "The DFT code, with our own scripts for that structure, the path, the branch and the barrier", "known_error": "In our tests on 22 ferroelectric phases, the polarisation at 0 K was typically 28% from the one measured at finite temperature and usually too high, by half or more in all five with barriers under 5 meV per atom. At worst it was 6.6 times the measured one in SrBi₂Ta₂O₉ and 3.5 times in Sn₂P₂S₆, or 1.9 and 2.3 times other published values, which we took up only after seeing those misses. No measurement tests the barrier or the field."}, "notes": ["The polarisation is the change from the reference, a non-polar structure halfway to the reversed crystal, on the one branch that the Berry phase follows over 6 points of a path from there to the crystal, which are interpolated and not relaxed. It is the charge that this route carries, and one that moves other atoms, or turns whole molecules, can give another size or the opposite sign.", "The reference was relaxed with its symmetry held, and is given with its own axes, origin and order of sites.", "The shifts of the crystal's sites run from the reference to the crystal, and are measured from the mean of the O atoms.", "The reference is the top of the path. Another route could be easier.", "The ideal field comes from the path's steepest slope of the energy against the polarisation, with the whole crystal turning over at once. Real crystals switch at far lower fields, by moving the walls between domains, if they don't break down first.", "The remaining notes are on the crystal's structure and ground state.", "The gap of an oxide of Zn, Cd, In or tetravalent Sn in r²SCAN is often half the real one.", "r²SCAN can choose the wrong magnetic order, or give one to a crystal that really has none."], "caution": "The crystal's structure or ground state is in some doubt; see the notes after the results.", "structure": {"cell": {"a": 6.358, "c": 12.344}, "sites": [["Gd", "2a", 0, 0, 0], ["Gd", "4b", "1/3", "2/3", 0.0364], ["In", "6c", 0.3336, 0, 0.2709], ["O", "2a", 0, 0, 0.3], ["O", "4b", "1/3", "2/3", 0.2453], ["O", "6c", 0.3065, 0, 0.1011], ["O", "6c", 0.3609, 0, 0.4392]], "relaxed_in": "r²SCAN", "starting_structure": "a measured one from the Crystallography Open Database"}, "values": {"spontaneous_polarisation_μC_per_cm2": 7.9, "switching_barrier_upper_bound_meV_per_atom": 19.6, "polar_well_depth_upper_bound_meV_per_atom": 19.6, "ideal_switching_field_upper_bound_MV_per_cm": 42.4, "its_components_along_the_axes_μC_per_cm2": {"c": 7.9}, "quanta_between_branches_μC_per_cm2": {"c": 45.8}, "shifts_along_the_polarisation_Å": {"Gd1": -0.22, "Gd2": 0.23, "In": 0.04, "O1": 0.4, "O2": -0.28, "O3": 0.04, "O4": 0.01}, "reference_band_gap_eV": 2.29, "reference_energy_above_the_crystal_meV_per_atom": 19.6, "reference_structure": {"space_group": "P6_3/mmc", "cell": {"a": 3.684, "c": 12.346}, "sites": [["Gd", "2a", 0, 0, 0], ["In", "2c", "1/3", "2/3", 0.25], ["O", "2b", 0, 0, 0.25], ["O", "4f", "1/3", "2/3", 0.0799]]}}, "ground_state": {"method": "r²SCAN", "program": "dft", "energy_above_hull_meV_per_atom": 0, "magnetic_order": "ferrimagnetic", "kind_of_order_is_decided_in_this_method": false}, "notes_on_the_results": {"notes": ["The path has a gap at every point that was calculated.", "The remaining notes are on the crystal's structure and ground state.", "Learned potentials relaxed some other structures of this formula and put them higher, and DFT didn't calculate them, so one may still be lower.", "The magnetic order is undecided, since the lowest states are too close to rank with confidence.", "The gap depends on the order: in r²SCAN and on the same k-points, another state, with opposed spins and no net moment, has a gap that is 0.11 eV wider."]}, "run_times": {"this_property": ["r²SCAN relaxation (30 atoms, 32 k-points, spin-polarised, 6 steps): 64 s on 16 vCPUs (AMD EPYC).", "r²SCAN single point (30 atoms, 108 k-points, spin-polarised): 27 s on 16 vCPUs (AMD EPYC).", "r²SCAN single point with band energies, 2 runs (30 atoms, 108 k-points, spin-polarised): 40 s (bands at 39 k-points) and 52 s (bands at 3 k-points) on 16 vCPUs (AMD EPYC).", "r²SCAN single point with Berry-phase polarisation, 6 runs (30 atoms, 32 k-points, spin-polarised): 2.3 to 5.9 min each on 4 vCPUs (AMD EPYC), summing to 22 min.", "Together these used 2.3 vCPU-hours."]}}